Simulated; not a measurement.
{"formula": "SrIr2", "space_group": "Fd-3m", "property": "optical response and colour of a metal", "method": {"name": "r²SCAN", "program": "dft", "known_error": "In our tests on 21 metals, its reflectance near 633 nm missed the measured one by 4 percentage points in the median, but by 19 to 28 in copper, TiN and AuAl₂, and in an earlier test by 38 in VN."}, "notes": ["The spectrum is that of independent particles, without local fields or spin–orbit coupling. The free electrons' damping isn't calculated, but taken as 0.1 eV. The transitions between bands are smeared by 0.1 eV, and their lifetimes, which would smooth peaks and dips, are left out.", "A reflectance is a flat surface's at normal incidence, and the colour is that of its mirror reflection in daylight. They and ε are means over polarisations. The film is free-standing and has that mean ε, and the sunlight is AM1.5G. The sphere is far smaller than the wavelength, and a value for a range is a mean over photon energy. The dip is the lowest clear local minimum from 390 to 750 nm, and its place is only rough.", "These are the figures of the magnetic order that is given, and can change much with that order. The plasma energy and colour can be far off if the moments are false.", "The lowest plasmon is taken as the first energy at which ε₁ rises through zero with an ε₂ under 2, or under 5 if that zero is sharp. The strongest peak of energy loss can lie far higher."], "caution": "The crystal's structure or ground state is in some doubt; see the notes after the results.", "values": {"unscreened_plasma_energy_of_free_electrons_eV": 3.65, "lowest_plasmon_eV": 7.07, "interband_onset_eV": null, "reflectance_percent": {"450 nm": 66, "550 nm": 73, "633 nm": 70, "650 nm": 69}, "permittivity_at_633_nm": {"ε1": -14, "ε2": 37}, "dip_in_reflectance": {"wavelength_nm": 660, "reflectance_percent": 69}, "interband_ε2": {"0.5 eV": 50, "0.75 eV": 45, "1 eV": 37, "1.25 eV": 59, "1.5 eV": 64, "2 eV": 35, "3 eV": 11, "5 eV": 7.1}, "plasmonic_quality_−ε1/ε2_at_633_nm": 0.39, "colour_CIELAB": {"L*": 88, "a*": -3, "b*": 5, "C*": 6}, "sunlight_absorbed_by_an_opaque_piece_percent": 32, "daylight_through_a_10_nm_film_percent": 15, "absorption_of_a_small_sphere_in_water_um2_per_um3": {"400 to 700 nm": 13, "700 to 1350 nm": 2.4}, "mean_interband_ε2_from_800_to_2500_nm": 50}, "structure": {"origin_choice": 2, "cell": {"a": 7.7}, "sites": [["Sr", "8a", 0.125, 0.125, 0.125], ["Ir", "16d", 0.5, 0.5, 0.5]], "relaxed_in": "r²SCAN", "starting_structure": "a calculated one from the Materials Project"}, "ground_state": {"method": "r²SCAN", "program": "dft", "energy_above_hull_meV_per_atom": 0, "magnetic_order": "ferromagnetic"}, "notes_on_the_results": {"notes": ["The mean ε₁ first rises through zero at 0.56 eV, but with an ε₂ of 57 that is too damped to count as a plasmon. The lowest zero that is sharp, or has little loss, is the plasmon at 7.07 eV.", "Up to 8 eV, the mean ε₂ of the transitions between bands has local peaks of 64 at 1.4 eV and 7.8 at 4.8 eV. It is already over 1 at 0.3 eV, the lowest energy that is looked at, so no onset is given. A clear window, in which it stays under 1 just above the plasmon, is looked for only where the plasmon lies under 5 eV.", "Between 0.5 and 5 eV, a small sphere of it in water absorbs with its most prominent peak at 3.95 eV, where its cross-section for each volume is 69 μm² per μm³ and ε is −2.3 + 5.9i. The sphere's plasmon needs ε₁ near −3.5 and a small ε₂.", "The remaining notes are on the crystal's structure and ground state.", "Learned potentials relaxed some other structures of this formula and put them higher, and DFT didn't calculate them, so one may still be lower.", "DFT often gives a metal weak moments that the real one lacks, so this one's may not be real.", "Spin–orbit coupling takes the ground state's density of states at the Fermi level from 0.63 to 0.91 per eV per atom. So large a change may come from a sharp peak, and is then unreliable.", "Spin–orbit coupling takes the ground state's largest spin moment from 0.26 to 0.15 μB."]}, "run_times": {"this_property": ["r²SCAN single point with independent-particle optics (6 atoms, 9×9×9 k-mesh, 64 empty bands, spin-polarised): 9.5 min on 4 vCPUs (AMD EPYC)."]}}